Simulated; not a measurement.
{"material": "amorphous Si₀.₇Zn₀.₃O₁.₇ on monolayer WS₂", "family": "amorphous insulators on monolayer channels", "design": {"channel": "WS2", "host": "Si", "guest": "Zn", "share": 0.3, "nitrogen": 0}, "what": "one periodic stack of amorphous Si₀.₇Zn₀.₃O₁.₇ and monolayer WS₂, with two interfaces", "formula": "W12Zn15H8O89S24Si35", "method": "A stack is periodic, with one perfect trigonal prismatic sheet of 12 formula units between the two faces of a film of the insulator. The film was melted and quenched alone by the learned potential PET-MAD, with every mass set to 25 u, and four hydrogens on each face, which extra anions balance (two H₂O in an oxide). Restraints kept it within 21 Å, the anions apart, and each hydrogen on an anion near its face. That potential, with D3's dispersion, laid the sheet on the film and set the stack's height. Then r²SCAN+rVV10 relaxed its atoms for up to about eight steps at Γ, and r²SCAN at one other k-point lined up the sheet and the film's middle by the potentials at their atoms. The insulator's edges are medians over 6 cells of the glass alone, which PET-MAD quenched and r²SCAN relaxed. They are from PBE0 with 1/ε∞ of exact exchange, in one snapshot of PET-MAD's zero-point and 300 K vibrations. The sheet is cut from the 2H crystal, as r²SCAN+rVV10 relaxes that. Its edges are the free sheet's in HSE06, each moved as spin–orbit coupling moves r²SCAN's. The code is our DFT code, but for the crystal, the spin–orbit shifts and the glass's ε∞, which are VASP's.", "check_against_measurements": {"summary": "This method failed its check, against 20 barriers for holes by photoemission on MoS₂ and WS₂ of one or more layers. A change of insulator was 1.31 eV off (root mean square), where 0.5 was allowed and predicting no change gives 1.28. The values were 1.0 eV off, and the worst, one each of TiO₂ and ZnO, 2.5 eV. Three changes of channel on silica were 0.95 eV off, against 0.57. Six conduction edges by internal photoemission were from 0.4 eV too low to 1.4 eV too high. These figures are from before hydrogen was tethered to the anions in the melt. The channel's gap, which the barrier for electrons subtracts, is unchecked, as are the density, the permittivity and the bonds.", "properties": {}}, "caveats": ["The barriers rest on the dipoles of the film's faces, which the potential and the assumed amount of hydrogen set, and the standard errors leave that out. The potential feels no long-range field, and nothing keeps a film unpolarised. So a stack's barriers are for the film's middle, between faces whose own can differ by 2 eV. An insulator that is grown on a sheet may meet it quite differently, and its screening of the sheet's gap isn't included.", "A stack has a gap if r²SCAN gives it over 0.3 eV at its one k-point. The others are averaged in, and the mean is unsound if they are the majority.", "By our own rule, a cell is partly crystallised if its cations' strongest Bragg peak is over half a perfect crystal's. Glassy ones have 0.15 to 0.4 of it, and some lie between.", "The hybrid's gaps of these glasses can miss those of real films by about 2 eV either way. Silica's is 9.9 eV against a measured 8.9 (Afanas'ev and Stesmans, 2000).", "The quick quench leaves defects in some films, such as molecules of water, or silicon with under four anions."], "against_photoemission": "This very pair wasn't compared. In the check's SiO₂ on monolayer WS₂, the barrier for holes is 0.97 eV above one group's measured value. In the check's SiO₂ on multilayer WS₂, the insulator's conduction edge over the channel's valence edge is 0.59 eV above one group's measured value, and the barrier for holes is 0.85 eV above one group's measured value. This design may miss by another amount.", "this_stack": {"electron_barrier_ev": 1.817, "hole_barrier_ev": 3.694, "r2scan_gap_at_one_k_point_ev": 2.344}, "mean_of_all_stacks": {"electron_barrier_ev": 1.746, "hole_barrier_ev": 3.765, "percent_with_a_gap": 100.0}, "partly_crystallised": false, "strongest_bragg_peak_of_the_cations": 0.194, "closest_pair_across_without_hydrogen": {"atoms": "S–Zn", "angstrom": 2.5}, "hydrogens_on_no_anion": 0, "oxygens_with_two_or_more_hydrogens": 1, "silicons_with_under_four_anions": 0, "quench_ps": 14.7, "structure_from_learned_potential": {"lattice_angstrom": [[10.97, 0.0, 0.0], [-5.485, 9.5, 0.0], [0.0, 0.0, 28.168]], "sites_fractional": [["W", 0.1581, 0.6838, 0.0516], ["S", 0.8255, 0.351, 0.9967], ["S", 0.8242, 0.3516, 0.1078], ["W", 0.3239, 0.018, 0.0512], ["S", 0.991, 0.684, 0.9966], ["S", 0.9916, 0.6846, 0.1066], ["W", 0.1583, 0.1839, 0.0519], ["S", 0.824, 0.8511, 0.996], ["S", 0.8252, 0.8516, 0.1066], ["W", 0.3241, 0.5168, 0.0519], ["S", 0.9908, 0.1841, 0.9969], ["S", 0.9907, 0.1828, 0.1075], ["W", 0.4899, 0.8507, 0.0516], ["S", 0.1574, 0.516, 0.9963], ["S", 0.1584, 0.5184, 0.1074], ["W", 0.4913, 0.3515, 0.0524], ["S", 0.1573, 0.0186, 0.9956], ["S", 0.1567, 0.016, 0.1065], ["W", 0.6579, 0.6849, 0.0519], ["S", 0.3253, 0.351, 0.9968], ["S", 0.3236, 0.3506, 0.1081], ["W", 0.8245, 0.0177, 0.0518], ["S", 0.491, 0.6838, 0.9963], ["S", 0.4905, 0.6846, 0.1069], ["W", 0.6573, 0.1868, 0.0515], ["S", 0.3243, 0.8508, 0.9959], ["S", 0.3241, 0.8515, 0.107], ["W", 0.8246, 0.517, 0.052], ["S", 0.4908, 0.1861, 0.9959], ["S", 0.4899, 0.1841, 0.1073], ["W", 0.9914, 0.8514, 0.0512], ["S", 0.6585, 0.5182, 0.9967], ["S", 0.6597, 0.52, 0.1079], ["W", 0.9909, 0.3507, 0.0523], ["S", 0.658, 0.0184, 0.9962], ["S", 0.6572, 0.0209, 0.1056], ["O", 0.0538, 0.2885, 0.2218], ["O", 0.5425, 0.1799, 0.5678], ["Si", 0.6836, 0.7451, 0.776], ["O", 0.3534, 0.3567, 0.731], ["Si", 0.8098, 0.8161, 0.4445], ["O", 0.6419, 0.8147, 0.7339], ["Si", 0.967, 0.7292, 0.7675], ["Si", 0.6222, 0.7905, 0.2365], ["O", 0.0243, 0.2635, 0.4177], ["O", 0.9171, 0.1273, 0.3174], ["O", 0.9419, 0.421, 0.3069], ["O", 0.2315, 0.789, 0.446], ["Si", 0.0901, 0.9418, 0.6868], ["O", 0.3123, 0.9577, 0.3378], ["Zn", 0.8201, 0.3557, 0.8606], ["O", 0.8736, 0.8505, 0.5914], ["O", 0.1957, 0.4421, 0.5636], ["Zn", 0.5552, 0.1673, 0.261], ["Zn", 0.2561, 0.9258, 0.4052], ["Si", 0.2398, 0.2106, 0.8617], ["O", 0.7735, 0.5917, 0.335], ["O", 0.8118, 0.3317, 0.5493], ["O", 0.6535, 0.8415, 0.5474], ["O", 0.7041, 0.8374, 0.8239], ["O", 0.1838, 0.1093, 0.6978], ["O", 0.7703, 0.4781, 0.2364], ["O", 0.5627, 0.2751, 0.3126], ["Zn", 0.5676, 0.4562, 0.8366], ["Si", 0.0597, 0.9046, 0.8511], ["Si", 0.2444, 0.5555, 0.5209], ["Si", 0.4937, 0.1211, 0.514], ["O", 0.8896, 0.9888, 0.4358], ["O", 0.8161, 0.7259, 0.7663], ["O", 0.8341, 0.8547, 0.3416], ["Zn", 0.6465, 0.0357, 0.1966], ["O", 0.2942, 0.1156, 0.4092], ["Zn", 0.1158, 0.8826, 0.581], ["O", 0.8935, 0.3828, 0.459], ["O", 0.4055, 0.3061, 0.8608], ["O", 0.2218, 0.5864, 0.6435], ["Si", 0.4747, 0.5183, 0.7251], ["Si", 0.859, 0.9429, 0.6346], ["O", 0.3565, 0.4275, 0.2587], ["O", 0.4356, 0.2732, 0.6591], ["O", 0.6459, 0.7316, 0.4329], ["O", 0.7146, 0.9189, 0.2744], ["O", 0.6767, 0.6762, 0.2419], ["Si", 0.1666, 0.4311, 0.6201], ["O", 0.8232, 0.297, 0.7693], ["Si", 0.7655, 0.7819, 0.547], ["O", 0.8645, 0.506, 0.9058], ["Zn", 0.8305, 0.6592, 0.2121], ["Si", 0.2437, 0.8241, 0.5014], ["O", 0.169, 0.4807, 0.4716], ["Si", 0.8847, 0.7437, 0.3572], ["Si", 0.8075, 0.2596, 0.4983], ["O", 0.9314, 0.9163, 0.6794], ["O", 0.8965, 0.1734, 0.4986], ["O", 0.6387, 0.6191, 0.5572], ["O", 0.4009, 0.5999, 0.7044], ["O", 0.4128, 0.6159, 0.5166], ["Si", 0.8886, 0.2097, 0.641], ["Si", 0.778, 0.4168, 0.7618], ["Si", 0.0413, 0.4203, 0.4345], ["O", 0.6506, 0.0534, 0.7219], ["O", 0.6908, 0.3987, 0.6242], ["O", 0.9092, 0.2021, 0.6975], ["O", 0.1426, 0.1628, 0.4747], ["O", 0.2109, 0.0481, 0.857], ["O", 0.5474, 0.581, 0.7779], ["O", 0.4631, 0.6618, 0.6111], ["O", 0.4528, 0.8369, 0.6755], ["O", 0.7119, 0.4167, 0.8131], ["Si", 0.0356, 0.2391, 0.8718], ["O", 0.1504, 0.2273, 0.9083], ["Zn", 0.613, 0.5831, 0.3013], ["O", 0.9864, 0.9687, 0.2679], ["O", 0.8841, 0.0839, 0.8723], ["Si", 0.0935, 0.5195, 0.3316], ["O", 0.378, 0.3752, 0.4388], ["Si", 0.5995, 0.3906, 0.6706], ["O", 0.256, 0.2532, 0.332], ["O", 0.4621, 0.5255, 0.3448], ["O", 0.7343, 0.1837, 0.6273], ["O", 0.8478, 0.0771, 0.7799], ["O", 0.3997, 0.1871, 0.4942], ["Si", 0.8075, 0.1601, 0.7429], ["Si", 0.0845, 0.9442, 0.2293], ["O", 0.6414, 0.1685, 0.4843], ["O", 0.7364, 0.2047, 0.2327], ["O", 0.0442, 0.7702, 0.8193], ["O", 0.7046, 0.9115, 0.6504], ["O", 0.6693, 0.3617, 0.7172], ["O", 0.9889, 0.3536, 0.8755], ["O", 0.6581, 0.6097, 0.8812], ["Si", 0.3231, 0.4173, 0.3145], ["O", 0.9741, 0.9547, 0.8163], ["O", 0.5933, 0.5316, 0.6867], ["O", 0.4677, 0.0289, 0.2143], ["O", 0.1321, 0.8681, 0.5194], ["O", 0.4601, 0.7131, 0.2552], ["O", 0.1696, 0.8743, 0.2571], ["Si", 0.8641, 0.9677, 0.2996], ["Zn", 0.2175, 0.265, 0.2258], ["Si", 0.3067, 0.2153, 0.4546], ["O", 0.1994, 0.0945, 0.2091], ["O", 0.9199, 0.5679, 0.7524], ["Zn", 0.079, 0.222, 0.3556], ["O", 0.1816, 0.6789, 0.3118], ["O", 0.0004, 0.3652, 0.6252], ["Si", 0.3845, 0.6757, 0.6578], ["Si", 0.6122, 0.9076, 0.6958], ["O", 0.9322, 0.1037, 0.6156], ["Si", 0.9892, 0.1395, 0.4604], ["Si", 0.5268, 0.6789, 0.5586], ["O", 0.1498, 0.9015, 0.6422], ["O", 0.2187, 0.6848, 0.532], ["Si", 0.294, 0.2655, 0.6818], ["Si", 0.1821, 0.8285, 0.3103], ["O", 0.891, 0.7513, 0.4143], ["O", 0.0429, 0.7953, 0.3407], ["Si", 0.8526, 0.9913, 0.825], ["O", 0.6475, 0.8666, 0.1866], ["Zn", 0.5061, 0.552, 0.4185], ["O", 0.9901, 0.8472, 0.9017], ["O", 0.6198, 0.1957, 0.8799], ["O", 0.1856, 0.439, 0.3257], ["O", 0.9806, 0.8264, 0.1924], ["Si", 0.6944, 0.2766, 0.592], ["Zn", 0.3845, 0.1756, 0.3455], ["O", 0.2298, 0.3404, 0.6466], ["Zn", 0.8428, 0.6646, 0.902], ["O", 0.4041, 0.9522, 0.5141], ["O", 0.0781, 0.8438, 0.7312], ["O", 0.0695, 0.5166, 0.3888], ["O", 0.8506, 0.8053, 0.4994], ["Zn", 0.9036, 0.2536, 0.2666], ["Zn", 0.7626, 0.4237, 0.3049], ["O", 0.1379, 0.2454, 0.8263], ["H", 0.7824, 0.4084, 0.219], ["H", 0.4057, 0.6129, 0.2479], ["H", 0.3738, 0.9514, 0.2191], ["H", 0.013, 0.2624, 0.1906], ["H", 0.9573, 0.5299, 0.9163], ["H", 0.6504, 0.6913, 0.8737], ["H", 0.6032, 0.1568, 0.9116], ["H", 0.5422, 0.2126, 0.8731]]}, "structure_after_r2scan": {"lattice_angstrom": [[10.97, 0.0, 0.0], [-5.485, 9.5, 0.0], [0.0, 0.0, 28.168]], "sites_fractional": [["W", 0.0965, 0.6815, 0.0537], ["S", 0.7622, 0.3474, 0.998], ["S", 0.7629, 0.3484, 0.1098], ["W", 0.2625, 0.0153, 0.0538], ["S", 0.9282, 0.6811, 0.9986], ["S", 0.9282, 0.6809, 0.1088], ["W", 0.0976, 0.1821, 0.0536], ["S", 0.7631, 0.8481, 0.9972], ["S", 0.7655, 0.8488, 0.1087], ["W", 0.2632, 0.5153, 0.054], ["S", 0.9315, 0.1827, 0.9977], ["S", 0.93, 0.1815, 0.1092], ["W", 0.4285, 0.8474, 0.0538], ["S", 0.0967, 0.5149, 0.998], ["S", 0.0959, 0.5151, 0.1096], ["W", 0.4299, 0.3486, 0.0544], ["S", 0.0975, 0.0168, 0.9974], ["S", 0.0954, 0.0146, 0.1089], ["W", 0.5968, 0.6823, 0.0537], ["S", 0.2649, 0.3499, 0.9988], ["S", 0.263, 0.3484, 0.1102], ["W", 0.7647, 0.015, 0.0531], ["S", 0.4295, 0.6816, 0.9979], ["S", 0.4293, 0.681, 0.1093], ["W", 0.5961, 0.1833, 0.0537], ["S", 0.2626, 0.8485, 0.998], ["S", 0.2622, 0.8483, 0.1097], ["W", 0.7617, 0.5135, 0.0537], ["S", 0.4289, 0.1826, 0.9979], ["S", 0.4291, 0.1814, 0.1098], ["W", 0.9305, 0.8497, 0.053], ["S", 0.5955, 0.5142, 0.9982], ["S", 0.5971, 0.5162, 0.1099], ["W", 0.9294, 0.3484, 0.0537], ["S", 0.5961, 0.0153, 0.998], ["S", 0.5982, 0.0176, 0.1078], ["O", 0.0652, 0.2874, 0.225], ["O", 0.5599, 0.1766, 0.569], ["Si", 0.7001, 0.7433, 0.7748], ["O", 0.3697, 0.3556, 0.7301], ["Si", 0.8324, 0.8222, 0.4403], ["O", 0.6617, 0.8119, 0.7313], ["Si", 0.9831, 0.7266, 0.7683], ["Si", 0.6429, 0.8002, 0.2333], ["O", 0.0393, 0.2686, 0.4185], ["O", 0.9182, 0.125, 0.3177], ["O", 0.942, 0.4206, 0.3079], ["O", 0.2406, 0.7839, 0.4476], ["Si", 0.1092, 0.9387, 0.687], ["O", 0.2805, 0.9434, 0.3416], ["Zn", 0.8359, 0.3546, 0.8628], ["O", 0.8984, 0.8511, 0.5877], ["O", 0.218, 0.4392, 0.561], ["Zn", 0.5609, 0.1721, 0.2608], ["Zn", 0.2508, 0.919, 0.4087], ["Si", 0.2555, 0.2104, 0.8604], ["O", 0.7447, 0.5794, 0.3367], ["O", 0.8285, 0.3347, 0.5496], ["O", 0.6787, 0.8414, 0.5441], ["O", 0.7196, 0.8364, 0.8222], ["O", 0.2002, 0.1071, 0.6967], ["O", 0.7823, 0.4835, 0.238], ["O", 0.5637, 0.2675, 0.3149], ["Zn", 0.5875, 0.4547, 0.8367], ["Si", 0.0773, 0.9061, 0.8506], ["Si", 0.2676, 0.5572, 0.5198], ["Si", 0.5094, 0.1235, 0.5148], ["O", 0.9076, 0.9956, 0.434], ["O", 0.832, 0.7222, 0.7658], ["O", 0.8283, 0.8461, 0.331], ["Zn", 0.6337, 0.0314, 0.1958], ["O", 0.3114, 0.115, 0.4131], ["Zn", 0.1316, 0.8768, 0.5831], ["O", 0.9109, 0.3887, 0.4599], ["O", 0.4211, 0.3096, 0.8601], ["O", 0.2458, 0.5864, 0.6394], ["Si", 0.4918, 0.5171, 0.724], ["Si", 0.8809, 0.9404, 0.6317], ["O", 0.376, 0.4252, 0.2642], ["O", 0.4537, 0.2701, 0.6594], ["O", 0.6682, 0.7314, 0.4311], ["O", 0.7801, 0.9444, 0.2528], ["O", 0.6767, 0.6714, 0.2354], ["Si", 0.1886, 0.4292, 0.6176], ["O", 0.8431, 0.2946, 0.7669], ["Si", 0.7915, 0.7827, 0.5426], ["O", 0.8943, 0.5099, 0.9066], ["Zn", 0.8454, 0.6654, 0.2147], ["Si", 0.2613, 0.8227, 0.5028], ["O", 0.1881, 0.4876, 0.4705], ["Si", 0.8745, 0.7338, 0.3495], ["Si", 0.8232, 0.2636, 0.4984], ["O", 0.9511, 0.9109, 0.6765], ["O", 0.9103, 0.1755, 0.4985], ["O", 0.6651, 0.6197, 0.5529], ["O", 0.4195, 0.5982, 0.7017], ["O", 0.4357, 0.6166, 0.5145], ["Si", 0.9113, 0.2083, 0.6392], ["Si", 0.7963, 0.4134, 0.7622], ["Si", 0.0576, 0.4259, 0.4345], ["O", 0.6724, 0.0519, 0.7186], ["O", 0.7098, 0.3959, 0.6252], ["O", 0.9321, 0.2005, 0.6956], ["O", 0.1576, 0.167, 0.4758], ["O", 0.2297, 0.0492, 0.8545], ["O", 0.5633, 0.5799, 0.7767], ["O", 0.4896, 0.6594, 0.6085], ["O", 0.4757, 0.8357, 0.6717], ["O", 0.7295, 0.4108, 0.8136], ["Si", 0.0506, 0.2367, 0.8702], ["O", 0.1623, 0.2207, 0.9067], ["Zn", 0.5966, 0.588, 0.2967], ["O", 0.0423, 0.0002, 0.2769], ["O", 0.8983, 0.0829, 0.87], ["Si", 0.0969, 0.5163, 0.3305], ["O", 0.3981, 0.3787, 0.4414], ["Si", 0.6169, 0.3877, 0.6712], ["O", 0.2635, 0.2553, 0.3394], ["O", 0.46, 0.5325, 0.3485], ["O", 0.7562, 0.1814, 0.626], ["O", 0.8668, 0.0739, 0.7774], ["O", 0.4136, 0.1901, 0.4978], ["Si", 0.8282, 0.1583, 0.7406], ["Si", 0.11, 0.9585, 0.2312], ["O", 0.6568, 0.1747, 0.4844], ["O", 0.7376, 0.201, 0.232], ["O", 0.0606, 0.7691, 0.8199], ["O", 0.7265, 0.9081, 0.6475], ["O", 0.6853, 0.3597, 0.7182], ["O", 0.0056, 0.3525, 0.8741], ["O", 0.6888, 0.6091, 0.8796], ["Si", 0.3271, 0.415, 0.3186], ["O", 0.9909, 0.9534, 0.8151], ["O", 0.6109, 0.5294, 0.686], ["O", 0.4644, 0.0357, 0.2148], ["O", 0.1475, 0.8629, 0.5217], ["O", 0.5207, 0.7524, 0.2758], ["O", 0.1923, 0.8782, 0.2542], ["Si", 0.8928, 0.9789, 0.2945], ["Zn", 0.2353, 0.273, 0.227], ["Si", 0.3232, 0.2187, 0.457], ["O", 0.2225, 0.105, 0.2077], ["O", 0.9375, 0.5656, 0.7533], ["Zn", 0.0791, 0.2168, 0.3553], ["O", 0.1924, 0.6754, 0.3101], ["O", 0.0224, 0.3637, 0.6229], ["Si", 0.408, 0.6743, 0.6544], ["Si", 0.6341, 0.9055, 0.693], ["O", 0.9546, 0.1021, 0.6136], ["Si", 0.0051, 0.1444, 0.4604], ["Si", 0.5524, 0.6785, 0.5558], ["O", 0.1734, 0.897, 0.6437], ["O", 0.2448, 0.6869, 0.5335], ["Si", 0.3117, 0.2633, 0.6811], ["Si", 0.175, 0.8159, 0.3074], ["O", 0.9165, 0.7703, 0.4051], ["O", 0.0118, 0.7512, 0.3232], ["Si", 0.8686, 0.989, 0.8234], ["O", 0.5984, 0.8451, 0.186], ["Zn", 0.5222, 0.5531, 0.4165], ["O", 0.0095, 0.8544, 0.9016], ["O", 0.636, 0.1985, 0.8824], ["O", 0.1837, 0.4308, 0.3235], ["O", 0.9849, 0.8434, 0.1991], ["Si", 0.7127, 0.2746, 0.5925], ["Zn", 0.3863, 0.17, 0.3474], ["O", 0.2504, 0.3383, 0.6447], ["Zn", 0.8714, 0.6678, 0.9054], ["O", 0.4209, 0.9544, 0.5133], ["O", 0.0944, 0.8422, 0.7321], ["O", 0.0818, 0.5191, 0.3882], ["O", 0.8764, 0.8073, 0.4947], ["Zn", 0.9052, 0.2535, 0.2661], ["Zn", 0.7602, 0.4252, 0.3067], ["O", 0.1541, 0.2453, 0.8248], ["H", 0.7935, 0.4142, 0.22], ["H", 0.4278, 0.6891, 0.2635], ["H", 0.3682, 0.9629, 0.2207], ["H", 0.0229, 0.256, 0.1941], ["H", 0.9894, 0.532, 0.9135], ["H", 0.6693, 0.6852, 0.8771], ["H", 0.6191, 0.1567, 0.9137], ["H", 0.5566, 0.2122, 0.8753]]}, "definitions": "The barrier for holes is the channel's valence edge less the insulator's, and that for electrons is the insulator's conduction edge less the channel's. By our own rule, the glass's valence edge passes over one filled level for every 20 anions, which in oxides usually puts it 0.2 to 0.7 eV under the highest, and with nitrogen can put it further. Its conduction edge passes over up to as many empty levels that are spread over fewer than ten atoms.", "run_times": ["r²SCAN and HSE06 on the channel in our DFT code, 2 runs (3 to 12 atoms): 22 to 28 s each on 16 vCPUs (AMD EPYC, Intel Xeon).", "melt, quench and vibrations of the glass with PET-MAD, 6 runs (119 atoms): 2,493 to 3,565 s each on 4 vCPUs (AMD EPYC).", "r²SCAN relaxation of the glass in our DFT code, 6 runs (119 atoms): 314 to 859 s each on 16 vCPUs (AMD EPYC).", "levels of the glass in our DFT code, once with HSE06 and twice with dielectric-dependent PBE0, 6 runs (119 atoms): 268 to 503 s each on 16 vCPUs (AMD EPYC, Intel Xeon).", "melt and quench of the film with PET-MAD, 16 runs (147 atoms): 1,758 to 3,210 s each on 4 vCPUs (AMD EPYC).", "relaxation of the sheet on the film with PET-MAD and D3, 16 runs (183 atoms): 460 to 771 s each on 4 vCPUs (AMD EPYC).", "r²SCAN+rVV10 relaxation of the stack in our DFT code, 16 runs (183 atoms): 66 to 204 s each on 16 vCPUs (AMD EPYC, Intel Xeon)."]}